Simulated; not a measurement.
{"material": "Al0.67Sc0.33N with Zn on 4.17% of the cation sites and Hf on 4.17% of the cation sites, stress-free", "series": ["Wurtzites with 2 Zn on cation sites and 2 Hf on cation sites, in a cell of 48 formula units, stress-free: the host changes", "Al0.67Sc0.33N with 2 X on cation sites and 2 Hf on cation sites, in a cell of 48 formula units, stress-free: the element X changes", "Al0.67Sc0.33N with 2 Zn on cation sites and 2 X on cation sites, in a cell of 48 formula units, stress-free: the element X changes", "Al0.67Sc0.33N with n Zn on cation sites and n Hf on cation sites, in a cell of 48 formula units, stress-free: the number n changes"], "method": "Plane-wave PAW DFT in our DFT code, with static nuclei, in a neutral periodic cell of 48 formula units, Al28Sc16Hf2Zn2N48. Structures were searched with the learned potential PET-MAD, which also proposed the steps, and relaxed on r²SCAN+rVV10's forces at the k-point (¼, ¼, ¼). Values in r²SCAN, PBEsol and LDA are each relaxed again in that functional, on its own lattice, and HSE06's are single points on the r²SCAN+rVV10 structures. Energies, gaps and charges are taken on four k-points that include Γ, after a search for lower electronic states, which also tries spin in the main method, and in the others if the gap is narrow. A gap is between the last filled and the first empty level there, a defect's included. The smooth cutoff is centred at 570 eV, or 510 eV in HSE06. The cell's size and c/a are free, and it keeps its hexagonal or cubic shape. The cations are in one fixed quasi-random arrangement. Coordinations are Hoppe's effective ones, with their weighted bond lengths. The layered structure is the wurtzite's own cell, relaxed with each column's mean buckling held at zero, so it needn't be a minimum. Rock salt and zinc blende have a quasi-random arrangement of their own. Two cells' levels are lined up by the mean electrostatic potential at their N atoms. There is no vibrational, surface or interface energy.", "known_errors": ["The checks against measurements give mean differences, for r²SCAN+rVV10 unless another method is named. Our marks were set beforehand. A value's is in brackets, and changes between compositions or stresses have to be within 50% of their size, with 80% going the right way.", "The lattice constant a, against AlScN and GaScN films: 0.8% off on 13 values (mark 1%); the changes are 31% off; 9 of 9 go the right way. This met our marks.", "The ratio c/a, against AlScN, AlBN, GaScN and ZnMgO films: 0.9% off on 20 values (mark 1.5%); the changes are 33% off; 12 of 12 go the right way. This met our marks.", "The HSE06 gap, against AlScN, AlBN, AlYN and ZnMgO films: 12% off on 13 values (mark 10%); the changes are 39% off; 7 of 8 go the right way. This missed our marks.", "The dopant's share past which rock salt is lower than wurtzite, against where it first appears in films: 33% off on 4 values (mark 25%). This missed our marks. It's 49% against 35 to 40% in AlScN, 37% against 58% in ZnMgO, and 19% against 30% in AlCrN.", "Other dopants weren't checked, nor the effects of vacancies or strain.", "VASP's r²SCAN+rVV10 differs by 1% on 7 energies (of 339 meV per formula unit on average).", "In undoped crystals, on 33 energies (of 350 meV per formula unit on average), the differences from the RPA are 3% for r²SCAN+rVV10, 5% for r²SCAN, 9% for PBEsol, 6% for LDA and 4% for HSE06.", "A doped cell's stress-free phases are searched twice, the second time harder. So a lower form may remain.", "Another quasi-random arrangement of the dopants changed 36 energies between phases by 5% on average, and 27 meV per formula unit at most."], "energy_over_the_wurtzite_phase_meV_per_formula_unit": {"layered hexagonal (held flat)": {"r²SCAN+rVV10": 55.6, "r²SCAN": 66.0, "PBEsol": 25.1, "LDA": 16.4, "HSE06": 54.3, "methods_agree_on_the_sign": "yes"}, "rock salt": {"r²SCAN+rVV10": 91.5, "r²SCAN": 138.2, "PBEsol": 24.7, "LDA": 2.9, "HSE06": 102.9, "methods_agree_on_the_sign": "yes"}, "zinc blende": {"r²SCAN+rVV10": 115.3, "r²SCAN": 113.5, "PBEsol": 110.1, "LDA": 115.1, "HSE06": 119.4, "methods_agree_on_the_sign": "yes"}}, "lowest_of_these": {"r²SCAN+rVV10": "wurtzite", "r²SCAN": "wurtzite", "PBEsol": "wurtzite", "LDA": "wurtzite", "HSE06": "wurtzite"}, "changes": {"from": "AlN with Sc on 33.3% of the cation sites, stress-free", "the layered hexagonal (held flat) phase's energy over the wurtzite phase's, in meV per formula unit": {"r²SCAN+rVV10": -20.0, "r²SCAN": -20.3, "PBEsol": -15.6, "LDA": -14.6, "HSE06": -19.8, "methods_agree_on_the_sign": "yes"}, "the rock salt phase's energy over the wurtzite phase's, in meV per formula unit": {"r²SCAN+rVV10": -10.4, "r²SCAN": -9.2, "PBEsol": -1.7, "LDA": -0.4, "HSE06": -6.1, "methods_agree_on_the_sign": "too close to tell"}, "the zinc blende phase's energy over the wurtzite phase's, in meV per formula unit": {"r²SCAN+rVV10": 11.7, "r²SCAN": 11.4, "PBEsol": 11.2, "LDA": 11.9, "HSE06": 12.5, "methods_agree_on_the_sign": "yes"}, "the wurtzite phase's gap, in eV": {"r²SCAN+rVV10": -0.51, "r²SCAN": -0.53, "PBEsol": -0.4, "LDA": -0.4, "HSE06": -0.56, "methods_agree_on_the_sign": "yes"}, "the wurtzite phase's last filled and first empty levels, in eV": {"HSE06": [0.44, -0.12]}}, "phases": {"wurtzite": {"search": "PET-MAD relaxed 51 starts, of which 51 kept this phase, and r²SCAN+rVV10 refined 2.", "r²SCAN+rVV10": {"a_A": 3.292, "c_A": 5.002, "c_over_a": 1.519, "mean_u": 0.3972, "least_and_most_buckling_of_a_column_A": [0.33, 0.63], "volume_per_cation_site_A3": 23.47, "by_element": {"Al": {"coordination": 4.0, "bond_A": 1.908, "bader_charge_e": 2.49}, "Sc": {"coordination": 4.0, "bond_A": 2.078, "bader_charge_e": 1.88}, "Hf": {"coordination": 4.0, "bond_A": 2.052, "bader_charge_e": 2.32}, "Zn": {"coordination": 4.0, "bond_A": 2.04, "bader_charge_e": 1.07}, "N": {"coordination": 3.8, "bond_A": 1.959, "bader_charge_e": -2.22}}}, "r²SCAN": {"a_A": 3.294, "c_A": 5.024}, "PBEsol": {"a_A": 3.299, "c_A": 4.971}, "LDA": {"a_A": 3.277, "c_A": 4.909}, "gap_eV": {"r²SCAN+rVV10": 3.19, "r²SCAN": 3.22, "PBEsol": 2.79, "LDA": 2.74, "HSE06": 4.02}}, "layered hexagonal (held flat)": {"r²SCAN+rVV10": {"a_A": 3.452, "c_A": 4.326, "c_over_a": 1.253, "mean_u": 0.5, "least_and_most_buckling_of_a_column_A": [0.0, 0.0], "volume_per_cation_site_A3": 22.33, "by_element": {"Al": {"coordination": 4.5, "bond_A": 1.977, "bader_charge_e": 2.51}, "Sc": {"coordination": 4.8, "bond_A": 2.115, "bader_charge_e": 1.88}, "Hf": {"coordination": 4.9, "bond_A": 2.09, "bader_charge_e": 2.35}, "Zn": {"coordination": 4.3, "bond_A": 2.099, "bader_charge_e": 1.08}, "N": {"coordination": 4.5, "bond_A": 2.026, "bader_charge_e": -2.23}}}, "r²SCAN": {"a_A": 3.457, "c_A": 4.334}, "PBEsol": {"a_A": 3.456, "c_A": 4.314}, "LDA": {"a_A": 3.428, "c_A": 4.274}, "gap_eV": {"r²SCAN+rVV10": 1.81, "r²SCAN": 1.84, "PBEsol": 1.42, "LDA": 1.36, "HSE06": 2.61}, "last_filled_and_first_empty_levels'_shifts_from_the_wurtzite_phase_eV": {"HSE06": [0.91, -0.51]}}, "rock salt": {"search": "PET-MAD relaxed 51 starts, of which 51 kept this phase, and r²SCAN+rVV10 refined 2.", "r²SCAN+rVV10": {"a_A": 4.249, "volume_per_cation_site_A3": 19.18, "by_element": {"Al": {"coordination": 5.8, "bond_A": 2.078, "bader_charge_e": 2.52}, "Sc": {"coordination": 5.9, "bond_A": 2.17, "bader_charge_e": 1.89}, "Zn": {"coordination": 5.7, "bond_A": 2.189, "bader_charge_e": 1.14}, "Hf": {"coordination": 5.9, "bond_A": 2.151, "bader_charge_e": 2.41}, "N": {"coordination": 5.8, "bond_A": 2.111, "bader_charge_e": -2.25}}}, "r²SCAN": {"a_A": 4.255}, "PBEsol": {"a_A": 4.246}, "LDA": {"a_A": 4.21}, "gap_eV": {"r²SCAN+rVV10": 1.58, "r²SCAN": 1.61, "PBEsol": 1.15, "LDA": 1.08, "HSE06": 2.43}, "last_filled_and_first_empty_levels'_shifts_from_the_wurtzite_phase_eV": {"HSE06": [0.77, -0.83]}}, "zinc blende": {"search": "PET-MAD relaxed 51 starts, of which 51 kept this phase, and r²SCAN+rVV10 refined 2.", "r²SCAN+rVV10": {"a_A": 4.562, "volume_per_cation_site_A3": 23.74, "by_element": {"Al": {"coordination": 4.0, "bond_A": 1.913, "bader_charge_e": 2.48}, "Sc": {"coordination": 4.0, "bond_A": 2.074, "bader_charge_e": 1.86}, "Zn": {"coordination": 4.0, "bond_A": 2.045, "bader_charge_e": 1.05}, "Hf": {"coordination": 4.0, "bond_A": 2.041, "bader_charge_e": 2.29}, "N": {"coordination": 3.8, "bond_A": 1.961, "bader_charge_e": -2.21}}}, "r²SCAN": {"a_A": 4.57}, "PBEsol": {"a_A": 4.562}, "LDA": {"a_A": 4.524}, "gap_eV": {"r²SCAN+rVV10": 2.65, "r²SCAN": 2.69, "PBEsol": 2.25, "LDA": 2.24, "HSE06": 3.38}, "last_filled_and_first_empty_levels'_shifts_from_the_wurtzite_phase_eV": {"HSE06": [0.14, -0.51]}}}, "r²SCAN+rVV10_structure_of_the_wurtzite_phase": {"cell_A": [[9.875, 0.0, 0.0], [0.0, 11.403, 0.0], [0.0, 0.0, 10.003]], "fractional_positions": {"Al": "0.9992 0.0068 0.0023; 0.1656 0.2412 0.0062; 0.9972 0.1585 0.2514; 0.9933 0.0043 0.5032; 0.1547 0.2475 0.4994; 0.9952 0.1580 0.7551; 0.1583 0.9261 0.2559; 0.9918 0.5004 0.5006; 0.9952 0.6773 0.7429; 0.1605 0.9201 0.7502; 0.3345 0.1681 0.2625; 0.5066 0.4068 0.2603; 0.5112 0.2482 0.5011; 0.3405 0.4974 0.0153; 0.5020 0.7502 0.0000; 0.5101 0.9204 0.2578; 0.5135 0.7530 0.5035; 0.5042 0.9139 0.7466; 0.8354 0.2416 0.0024; 0.6685 0.1602 0.2574; 0.6731 0.9974 0.5037; 0.8328 0.2402 0.5023; 0.6727 0.1581 0.7493; 0.8356 0.9217 0.2569; 0.6703 0.5059 0.4996; 0.8291 0.7524 0.5062; 0.6690 0.6762 0.7534; 0.8374 0.9212 0.7469", "Sc": "0.1607 0.4083 0.2458; 0.9927 0.5002 0.9997; 0.1595 0.7552 0.0020; 0.1576 0.7544 0.4871; 0.3319 0.9987 0.0052; 0.5024 0.2521 0.0011; 0.3363 0.9974 0.4833; 0.3340 0.1606 0.7350; 0.5047 0.4191 0.7450; 0.3397 0.6748 0.2402; 0.3364 0.4984 0.4810; 0.3366 0.6752 0.7476; 0.6695 0.9979 0.9955; 0.8276 0.4075 0.2557; 0.8338 0.7570 0.9911; 0.6714 0.6693 0.2433", "Hf": "0.1653 0.4138 0.7508; 0.8281 0.4112 0.7378", "Zn": "0.9929 0.6742 0.2571; 0.6613 0.5016 0.0034", "N": "0.9972 0.0016 0.1937; 0.1654 0.2294 0.1965; 0.9947 0.1653 0.4423; 0.1475 0.4106 0.4583; 0.9995 0.0019 0.6923; 0.1469 0.2434 0.6896; 0.0014 0.1687 0.9453; 0.1780 0.4085 0.9607; 0.9926 0.5023 0.2013; 0.1646 0.7669 0.2117; 0.9813 0.6596 0.4634; 0.1481 0.9306 0.4423; 0.9981 0.5105 0.6991; 0.1555 0.7598 0.7024; 0.9989 0.6653 0.9289; 0.1541 0.9287 0.9402; 0.3373 0.0028 0.2254; 0.5020 0.2434 0.2137; 0.3322 0.1840 0.4573; 0.5192 0.4096 0.4537; 0.3338 0.9833 0.6961; 0.5189 0.2421 0.6920; 0.3244 0.1701 0.9428; 0.4890 0.4217 0.9468; 0.3457 0.4884 0.2121; 0.5057 0.7696 0.1870; 0.3490 0.6779 0.4533; 0.5211 0.9113 0.4459; 0.3289 0.5006 0.6892; 0.5156 0.7570 0.6915; 0.3398 0.6597 0.9672; 0.4971 0.9056 0.9347; 0.6694 0.0019 0.2056; 0.8328 0.2314 0.1930; 0.6705 0.1613 0.4482; 0.8308 0.4097 0.4739; 0.6688 0.9976 0.6971; 0.8351 0.2315 0.6910; 0.6780 0.1697 0.9368; 0.8294 0.3991 0.9408; 0.6561 0.4906 0.2062; 0.8351 0.7689 0.1951; 0.6707 0.6680 0.4532; 0.8354 0.9181 0.4505; 0.6712 0.5186 0.6898; 0.8314 0.7579 0.7001; 0.6565 0.6710 0.9417; 0.8483 0.9303 0.9333"}}, "run_times": ["one phase's search with PET-MAD, and its r²SCAN+rVV10 relaxations in our DFT code, 6 runs (96 atoms): 118 to 231 s each on 8 vCPUs (AMD EPYC, AMD EPYC 9755, Intel Xeon).", "one route's r²SCAN+rVV10 relaxations and elastic bands in our DFT code, with starts and steps from PET-MAD (96 atoms): 770 s on 8 vCPUs (AMD EPYC 9755).", "r²SCAN+rVV10 single points in our DFT code, with a search for lower electronic states and Bader charges (96 atoms): 704 s on 8 vCPUs (AMD EPYC 9755).", "the phases, bands and saddle relaxed again in r²SCAN, in our DFT code, with steps from PET-MAD (96 atoms): 786 s on 8 vCPUs (AMD EPYC 9755).", "r²SCAN single points in our DFT code, with a search for lower electronic states (96 atoms): 447 s on 8 vCPUs (AMD EPYC 9755).", "the phases, bands and saddle relaxed again in PBEsol, in our DFT code, with steps from PET-MAD (96 atoms): 600 s on 8 vCPUs (AMD EPYC 9755).", "PBEsol single points in our DFT code, with a search for lower electronic states (96 atoms): 64 s on 8 vCPUs (AMD EPYC 9755).", "the phases, bands and saddle relaxed again in LDA, in our DFT code, with steps from PET-MAD (96 atoms): 542 s on 8 vCPUs (AMD EPYC 9755).", "LDA single points in our DFT code, with a search for lower electronic states (96 atoms): 105 s on 8 vCPUs (AMD EPYC 9755).", "HSE06 single points in our DFT code, with a search for lower electronic states (96 atoms): 44 s on one H100."]}